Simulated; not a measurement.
{"material": "amorphous SiO₂/largely crystalline HfO₂ with an oxide layer of 75% Sr and 25% Al", "family": "dipole layers between amorphous silica and largely crystalline hafnia", "design": {"dopant": "Al", "codopant": "Sr", "share": 75}, "added_cations_1e14_per_cm2": {"Al": 1.81, "Sr": 5.44}, "method": "Learned potentials made this structure. NEP89 quenched the two films, and PET-MAD relaxed them, and then, with every mass set to 25 u, melted the middle of the stack at 5000 K, held it at 3200 K for 4.5 ps, cooled it to 1400 K in 9 ps and then to 100 K, and relaxed it. r²SCAN at 500 eV (PAW, Γ point, dipole correction) then relaxed it for up to 12 steps, towards 0.12 eV/Å. Atoms tagged 0 stayed where the potentials put them, and those tagged 2 moved as one body. The undoped stacks' and crystalline oxides' values were calculated beforehand in the DFT code, with the same PAW files. A threshold shift is the vacuum step of a blank, which is the same stack with a layer of HfO₂, less this stack's.", "check_against_measurements": "This method missed its check: for six elements, differences between mean shifts were 0.32 V off, where 0.25 was allowed and predicting no change gives 0.44. That supports a large change's direction, and not its size. The other quantities are unchecked. Measured with Al alone, in other stacks: +40 mV for each 10¹⁴/cm² (Suarez-Segovia et al., IEEE Electron Device Letters), and +0.12 V for 0.56 nm of its oxide (Zheng et al., IEEE Transactions on Electron Devices, 2022). Measured with Sr alone, in other stacks: the most negative of five caps of unknown dose (Kirsch et al., Applied Physics Letters, 2008), whose shifts were 0.25 to 0.6 V in size (Sivasubramani et al., VLSI Symposium 2007).", "limits": "There is no silicon channel, gate metal or fixed charge, and the layer was put at the interface by hand. The potentials have no explicit long-range electrostatics. PET-MAD's energies favour large dipoles more than r²SCAN's do, so it probably exaggerates differences between layers. The slab's free faces can set its gap. The melt's height is fixed by an assumed volume for each oxide, which the added thickness mostly repeats.", "note": "This is one small glass. Its step scatters from glass to glass by 0.6 to 1.2 V, depending on the layer, so only the mean of many is a prediction. A state's shares are as the DFT code divides it among the atoms, and another division would give other shares.", "zero_of_the_shifts": "The blank only adds HfO₂ to HfO₂, which should shift nothing, yet its vacuum step lies 0.26 ± 0.05 V from that of the stack with no layer, for an unknown cause. So the zero of these shifts is unsure by about that much, and those from the blank were mostly more negative than the measured ones.", "threshold_shift_of_all_cells_V": {"mean": -0.864, "standard_error": 0.083, "cells": 128, "mean_from_the_stack_with_no_layer": -0.599}, "r2SCAN": {"vacuum_step_hafnia_less_silica_eV": -0.891, "slab_gap_eV": 3.766, "highest_filled_state_shares": {"Si": 0.04, "O": 0.94, "Hf": 0.0, "Sr": 0.01, "Al": 0.0}, "lowest_empty_state_shares": {"Si": 0.02, "O": 0.55, "Hf": 0.3, "Sr": 0.1, "Al": 0.03}, "threshold_shift_V": -0.637, "largest_force_left_eV_per_angstrom": 0.086, "dopants": {"Al": {"effective_coordination_number": 3.97, "oxygen_bond_angstrom": 1.762, "share_of_its_oxygens_on_Si": 0.25, "share_of_its_oxygens_on_Hf": 0.75}, "Sr": {"effective_coordination_number": 5.17, "oxygen_bond_angstrom": 2.529, "share_of_its_oxygens_on_Si": 0.56, "share_of_its_oxygens_on_Hf": 0.52}}, "Si_O_Si_bridges": 43, "oxygens_on_one_Si": 10, "O_O_bonds": 0}, "structure_from_the_learned_potentials": {"cell_angstrom": [10.5, 10.5, 29.0], "elements": "Si O O O O O O O O O Si O Si O O Si Si Si O O O O Si O O O O O Si O O Si O O O Si Si O O O O O O O O Si O Si O O Si Si Si O Si Si Si Si O O Si O O Si O O O Si O O Si O O O Hf Hf Hf O O Hf Hf O O O O Hf O O O Hf O O Hf O O O Hf O O Hf Hf Hf O Hf O O O O Hf O Hf O O O Hf Hf O O O O Hf O Hf O Hf O O O O Hf O O O O O O O Hf O O O O Hf Hf Sr O Sr O O O Sr Sr Al O Al O O O Sr O Sr", "tags": "10111111100010110000100100100100111111000100100010111111100011001100011121121111111122221112121212122121122122222111212221212212122211211121122211111111111111111", "positions_angstrom": [[8.319, 3.149, 13.509], [1.604, 3.578, 8.613], [8.935, 1.642, 9.692], [0.332, 3.241, 10.766], [7.637, 1.652, 13.818], [8.031, 9.659, 9.76], [6.859, 0.098, 11.994], [5.334, 2.21, 12.219], [5.426, 9.171, 10.455], [5.848, 6.997, 8.976], [1.526, 3.075, 7.08], [8.261, 9.441, 5.349], [9.54, 2.198, 11.113], [1.726, 1.472, 7.015], [10.082, 6.986, 11.585], [0.386, 8.416, 11.791], [8.939, 3.014, 5.995], [4.393, 4.19, 7.022], [9.164, 0.213, 7.472], [5.529, 4.785, 5.963], [2.912, 9.934, 10.148], [5.599, 0.946, 6.177], [9.341, 0.075, 5.854], [1.774, 8.064, 14.883], [7.541, 5.536, 7.533], [2.897, 3.779, 6.416], [5.301, 0.541, 14.216], [0.413, 10.182, 5.592], [8.28, 0.438, 8.792], [1.881, 7.822, 12.197], [4.138, 5.215, 8.255], [7.196, 8.347, 5.981], [2.928, 2.646, 10.771], [7.539, 8.125, 11.729], [10.254, 9.12, 13.042], [2.751, 7.823, 13.611], [1.463, 9.98, 9.42], [9.709, 3.316, 14.325], [1.435, 9.415, 7.832], [3.192, 10.084, 5.944], [8.231, 4.339, 5.292], [1.13, 1.068, 9.488], [5.116, 2.912, 7.718], [6.744, 0.899, 8.507], [8.336, 6.62, 9.743], [7.1, 5.345, 5.973], [7.702, 2.66, 7.019], [7.386, 6.855, 8.477], [3.534, 7.707, 9.142], [7.171, 6.848, 5.293], [1.538, 2.563, 9.907], [4.427, 6.347, 9.348], [3.73, 0.098, 14.035], [8.444, 3.167, 11.885], [4.161, 9.181, 9.465], [8.452, 6.793, 11.361], [6.954, 9.399, 10.943], [1.708, 10.411, 6.576], [7.702, 8.119, 7.51], [9.097, 1.572, 5.203], [6.294, 1.143, 13.053], [3.434, 3.754, 13.064], [4.488, 10.1, 8.173], [6.295, 1.896, 7.316], [0.454, 9.113, 10.323], [3.791, 9.072, 13.529], [5.653, 8.899, 5.999], [4.717, 10.113, 6.564], [10.487, 3.394, 6.506], [3.053, 1.082, 12.926], [3.682, 2.422, 12.226], [4.24, 5.746, 10.802], [4.565, 5.964, 23.797], [1.084, 5.971, 20.177], [4.979, 5.949, 17.994], [6.004, 9.467, 22.27], [10.116, 2.31, 18.607], [1.533, 2.655, 15.777], [1.304, 5.686, 15.862], [7.406, 0.78, 19.635], [2.194, 7.725, 19.681], [3.443, 2.502, 19.956], [6.162, 2.463, 20.194], [6.211, 7.517, 18.061], [2.123, 5.966, 23.745], [0.753, 2.466, 22.265], [9.816, 9.465, 23.796], [4.889, 0.716, 21.979], [3.45, 6.138, 19.421], [4.909, 2.551, 18.579], [8.927, 8.404, 18.747], [10.138, 7.716, 21.982], [7.424, 4.457, 16.198], [4.89, 7.714, 21.983], [3.701, 7.066, 16.877], [10.139, 4.216, 21.981], [10.303, 9.454, 17.959], [2.123, 2.466, 23.738], [7.141, 4.007, 14.26], [8.669, 4.214, 23.374], [6.006, 2.465, 22.275], [7.551, 4.324, 19.766], [9.816, 5.965, 23.796], [7.458, 7.541, 19.62], [3.422, 9.413, 19.416], [4.889, 4.214, 21.982], [2.165, 0.713, 21.783], [8.608, 5.84, 19.372], [0.754, 5.966, 22.27], [2.123, 9.469, 23.743], [3.417, 4.213, 23.371], [7.374, 2.468, 23.752], [7.417, 4.211, 21.79], [6.211, 1.034, 18.065], [2.243, 4.34, 19.559], [0.078, 4.14, 16.097], [7.417, 0.721, 21.79], [0.957, 2.374, 20.139], [7.416, 7.715, 21.789], [4.564, 9.464, 23.794], [3.417, 0.714, 23.368], [9.093, 0.532, 18.566], [6.003, 5.964, 22.272], [6.424, 4.067, 18.063], [3.418, 7.714, 23.372], [7.374, 9.469, 23.743], [6.562, 9.488, 20.096], [2.167, 4.217, 21.784], [0.946, 9.535, 20.07], [8.668, 7.715, 23.372], [9.817, 2.464, 23.794], [10.138, 0.715, 21.978], [6.097, 5.841, 20.12], [0.833, 3.954, 18.087], [4.564, 2.463, 23.797], [3.744, 4.126, 17.911], [3.475, 6.405, 13.642], [2.403, 0.655, 19.663], [7.374, 5.966, 23.745], [9.928, 9.488, 16.08], [8.671, 2.631, 19.886], [2.166, 7.715, 21.788], [0.754, 9.466, 22.269], [8.67, 0.715, 23.373], [3.431, 4.553, 15.347], [1.106, 0.789, 17.898], [9.675, 7.551, 14.736], [5.689, 5.402, 16.062], [2.908, 0.207, 15.413], [7.933, 5.749, 12.403], [5.626, 5.413, 12.764], [4.936, 9.507, 17.497], [2.036, 7.209, 16.404], [8.982, 5.572, 15.977], [2.276, 1.322, 16.613], [3.581, 1.202, 17.779], [10.101, 1.11, 12.073], [8.992, 3.158, 17.06], [10.393, 0.675, 14.273], [1.287, 7.948, 17.826], [2.051, 5.324, 11.689]]}, "structure_after_r2SCAN": {"cell_angstrom": [10.5, 10.5, 29.0], "elements": "Si O O O O O O O O O Si O Si O O Si Si Si O O O O Si O O O O O Si O O Si O O O Si Si O O O O O O O O Si O Si O O Si Si Si O Si Si Si Si O O Si O O Si O O O Si O O Si O O O Hf Hf Hf O O Hf Hf O O O O Hf O O O Hf O O Hf O O O Hf O O Hf Hf Hf O Hf O O O O Hf O Hf O O O Hf Hf O O O O Hf O Hf O Hf O O O O Hf O O O O O O O Hf O O O O Hf Hf Sr O Sr O O O Sr Sr Al O Al O O O Sr O Sr", "tags": "10111111100010110000100100100100111111000100100010111111100011001100011121121111111122221112121212122121122122222111212221212212122211211121122211111111111111111", "positions_angstrom": [[8.044, 3.296, 13.37], [1.604, 3.578, 8.613], [8.918, 1.666, 9.647], [0.237, 3.294, 10.718], [7.472, 1.74, 13.734], [7.984, 9.688, 9.808], [6.768, -0.031, 12.12], [5.216, 2.114, 12.109], [5.349, 9.186, 10.457], [5.848, 6.997, 8.976], [1.526, 3.075, 7.08], [8.261, 9.441, 5.349], [9.443, 2.261, 11.079], [1.726, 1.472, 7.015], [9.983, 6.995, 11.575], [0.191, 8.487, 11.754], [8.939, 3.014, 5.995], [4.393, 4.19, 7.022], [9.164, 0.213, 7.472], [5.529, 4.785, 5.963], [2.84, 9.917, 10.138], [5.599, 0.946, 6.177], [9.341, 0.075, 5.854], [1.416, 8.161, 14.837], [7.541, 5.536, 7.533], [2.897, 3.779, 6.416], [5.13, 0.576, 14.217], [0.413, 10.182, 5.592], [8.28, 0.438, 8.792], [1.706, 7.989, 12.17], [4.138, 5.215, 8.255], [7.196, 8.347, 5.981], [2.84, 2.676, 10.755], [7.377, 8.02, 11.673], [9.934, 9.157, 12.954], [2.467, 7.917, 13.63], [1.395, 9.992, 9.411], [9.412, 3.495, 14.201], [1.435, 9.415, 7.832], [3.192, 10.084, 5.944], [8.231, 4.339, 5.292], [1.069, 1.08, 9.475], [5.116, 2.912, 7.718], [6.744, 0.899, 8.507], [8.313, 6.55, 9.745], [7.1, 5.345, 5.973], [7.702, 2.66, 7.019], [7.386, 6.855, 8.477], [3.514, 7.715, 9.075], [7.171, 6.848, 5.293], [1.455, 2.577, 9.904], [4.412, 6.369, 9.329], [3.54, 0.169, 14.053], [8.261, 3.196, 11.756], [4.1, 9.192, 9.45], [8.365, 6.733, 11.363], [6.875, 9.377, 10.956], [1.708, 10.411, 6.576], [7.702, 8.119, 7.51], [9.097, 1.572, 5.203], [6.139, 1.119, 13.034], [3.41, 3.817, 13.0], [4.488, 10.1, 8.173], [6.295, 1.896, 7.316], [0.323, 9.151, 10.27], [3.582, 9.108, 13.637], [5.653, 8.899, 5.999], [4.717, 10.113, 6.564], [10.487, 3.394, 6.506], [2.921, 1.146, 12.915], [3.6, 2.451, 12.195], [4.191, 5.833, 10.804], [3.944, 5.96, 23.727], [0.511, 5.967, 20.105], [4.467, 5.931, 17.919], [5.383, 9.463, 22.201], [9.56, 2.28, 18.502], [1.072, 2.661, 15.732], [0.815, 5.752, 15.755], [6.842, 0.794, 19.557], [1.603, 7.726, 19.622], [2.862, 2.543, 19.911], [5.584, 2.465, 20.134], [5.693, 7.496, 17.971], [1.502, 5.962, 23.676], [0.133, 2.462, 22.195], [9.195, 9.462, 23.727], [4.268, 0.713, 21.909], [2.866, 6.143, 19.298], [4.342, 2.556, 18.533], [8.362, 8.37, 18.631], [9.517, 7.712, 21.913], [6.954, 4.423, 16.117], [4.269, 7.711, 21.914], [3.225, 7.061, 16.791], [9.518, 4.213, 21.911], [9.736, 9.432, 17.856], [1.502, 2.462, 23.669], [6.789, 4.034, 14.138], [8.049, 4.21, 23.304], [5.386, 2.462, 22.206], [6.985, 4.338, 19.716], [9.195, 5.961, 23.727], [6.9, 7.551, 19.555], [2.845, 9.398, 19.42], [4.268, 4.21, 21.913], [1.544, 0.709, 21.714], [8.06, 5.858, 19.428], [0.134, 5.962, 22.201], [1.503, 9.465, 23.674], [2.796, 4.209, 23.302], [6.754, 2.464, 23.683], [6.796, 4.207, 21.72], [5.664, 1.06, 17.992], [1.689, 4.358, 19.492], [-0.382, 4.183, 16.04], [6.796, 0.717, 21.72], [0.353, 2.321, 20.061], [6.795, 7.711, 21.719], [3.944, 9.461, 23.725], [2.796, 0.71, 23.299], [8.54, 0.507, 18.507], [5.383, 5.96, 22.203], [5.912, 4.061, 17.979], [2.798, 7.71, 23.303], [6.753, 9.465, 23.674], [5.986, 9.493, 19.996], [1.546, 4.213, 21.715], [0.35, 9.527, 19.985], [8.048, 7.711, 23.303], [9.197, 2.46, 23.724], [9.517, 0.711, 21.909], [5.499, 5.838, 20.024], [0.303, 3.95, 18.028], [3.944, 2.459, 23.728], [3.224, 4.119, 17.813], [3.118, 6.458, 13.632], [1.811, 0.653, 19.61], [6.754, 5.963, 23.676], [9.375, 9.435, 15.976], [8.095, 2.642, 19.748], [1.546, 7.711, 21.719], [0.133, 9.462, 22.199], [8.049, 0.711, 23.304], [2.968, 4.556, 15.259], [0.555, 0.768, 17.775], [9.306, 7.486, 14.595], [5.218, 5.376, 15.945], [2.691, 0.322, 15.409], [7.88, 5.721, 12.471], [5.416, 5.69, 12.886], [4.395, 9.489, 17.512], [1.57, 7.25, 16.336], [8.484, 5.581, 15.96], [1.806, 1.324, 16.567], [3.016, 1.163, 17.829], [10.018, 1.202, 12.058], [8.513, 3.106, 16.895], [9.873, 0.694, 14.254], [0.779, 7.974, 17.733], [1.966, 5.411, 11.602]]}, "run_times": ["melt and quench of 2 cells with the learned potential PET-MAD, 64 runs (161 atoms): 2,512 to 5,317 s each on 4 vCPUs (AMD EPYC, Intel Xeon).", "r²SCAN relaxation, 128 runs (161 atoms): 124 to 1,238 s each on 16 vCPUs (AMD EPYC, Intel Xeon).", "HSE06 single point, 4 runs (161 atoms): 548 to 778 s each on 16 vCPUs (AMD EPYC, Intel Xeon)."]}